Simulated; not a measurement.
{"formula": "Ni5ZnGa2", "space_group": "Cmmm", "property": "relaxed structure and formation energy", "method": {"name": "r²SCAN", "program": "dft", "known_error": "On alloys and other crystals with few anions or none in our tests, it missed measured formation enthalpies by 0.05 eV per atom and volumes by 1.5% on average. Its competing phases and elements may have used any of our builds. Put on one zero, their energies agreed within 0.13 meV per atom in nine of ten, but about one magnetic run in fifty ended in another state."}, "notes": ["A learned potential took the relaxation's first steps, and DFT finished it. No distortion of lower symmetry was looked for, except any that an order of spins or orbitals brings, so the crystal may be unstable against one.", "The hull is built from a list of measured and predicted phases of these elements, in the same method. Most of those were relaxed by a learned potential and then loosely by DFT, which in a few left the potential's cell as it was.", "In our tests the cohesive energies of 22 transition metals missed by 0.4 eV per atom on average, and a compound carries its elements' errors in proportion.", "The states at the Fermi level are averaged over about 0.1 eV.", "A label such as Ni1 counts that element's sites, in the structure's order.", "The formation energy is relative to ferromagnetic fcc Ni, hcp Zn and α-Ga.", "Our list of phases has no other structure of this formula, so none was compared."], "values": {"formation_energy_eV_per_atom": -0.32, "energy_above_hull_meV_per_atom": 0, "cohesive_energy_eV_per_atom": 4.12, "band_gap_eV": 0.0, "states_at_fermi_level_per_eV_per_atom": 0.27, "unenhanced_sommerfeld_coefficient_mJ_per_K2_per_mol_of_atoms": 0.64, "density_g_per_cm3": 9.09, "volume_Å3_per_atom": 11.38, "magnetic_order": "none", "dimensions_of_bonding": 3, "is_polar": false, "nearest_neighbours_Å": {"Ni–Zn": 2.43, "Ni–Ga": 2.45, "Ni–Ni": 2.49}, "neighbours": {"Ni1": "4 Ga at 2.49 Å and 8 Ni (4 at 2.49 and 4 at 2.56 Å) [cuboctahedron]", "Ni2": "6 Ni (2 at 2.49 and 4 at 2.60 Å), 2 Zn at 2.49 Å and 4 Ga at 2.50 Å [cuboctahedron]", "Ni3": "2 Zn at 2.43 Å, 4 Ga (2 at 2.45 and 2 at 2.55 Å) and 6 Ni (2 at 2.56 and 4 at 2.60 Å) [cuboctahedron]", "Zn": "8 Ni (4 at 2.43 and 4 at 2.49 Å) and 4 Ga at 2.71 Å [cuboctahedron]", "Ga": "10 Ni at 2.45 to 2.55 Å and 2 Zn at 2.71 Å [cuboctahedron]"}, "shortest_distances_of_other_pairs_Å": {"Ga–Ga": 3.37, "Zn–Zn": 3.67}, "lowest_mixture_of_other_formulas": [{"formula": "Ni2Ga", "space_group": "Pmma", "share_of_atoms": 0.6, "formation_energy_eV_per_atom": -0.333, "structure_is_by_analogy": true}, {"formula": "Ni6Zn5Ga", "space_group": "P2/m", "share_of_atoms": 0.3, "formation_energy_eV_per_atom": -0.286, "structure_is_from": "Alexandria"}, {"formula": "Ni3Ga", "space_group": "Pm-3m", "share_of_atoms": 0.1, "formation_energy_eV_per_atom": -0.278, "structure_is_from": "the Materials Project"}], "energy_above_that_mixture_meV_per_atom": -7}, "structure": {"cell": {"a": 6.735, "b": 7.362, "c": 3.672}, "sites": [["Ni", "2a", 0, 0, 0], ["Ni", "4e", 0.25, 0.25, 0], ["Ni", "4h", 0.2644, 0, 0.5], ["Zn", "2b", 0.5, 0, 0], ["Ga", "4j", 0, 0.2287, 0.5]], "relaxed_in": "r²SCAN", "before_relaxation": {"source": "a calculated one, made by putting other elements into a structure from the Materials Project or the Crystallography Open Database and relaxing it with the learned potential PET-OMat", "space_group": "Cmmm", "cell": {"a": 6.828, "b": 7.433, "c": 3.713}, "sites": [["Ni", "2a", 0, 0, 0], ["Ni", "4e", 0.25, 0.25, 0], ["Ni", "4h", 0.2637, 0, 0.5], ["Zn", "2b", 0.5, 0, 0], ["Ga", "4j", 0, 0.2287, 0.5]]}}, "notes_on_the_results": {"notes": ["The relaxed crystal is itself among the listed phases, one built by analogy with a form of Ni₅Ga₂Al.", "No lower state came from starting with parallel or opposed spins.", "Its electrons could fill whole bands, but these overlap the next by at least 0.72 eV."]}, "run_times": {"relaxation_and_ground_state": ["The learned potential PET-OMat, first guess at the structure, which DFT may not use (8 atoms): 7 s on 4 vCPUs (Intel Xeon).", "r²SCAN single point, 11 runs: from 4 s (8 atoms, 360 k-points, light settings) to 46 s (16 atoms, 180 k-points, spin-polarised, light settings) on 4 vCPUs, summing to 3.1 min.", "r²SCAN relaxation, 2 runs (8 atoms): 32 s (448 k-points, 6 steps) and 38 s (1,000 k-points, 4 steps) on 4 vCPUs (Intel Xeon).", "r²SCAN single point with band energies, 3 runs (8 atoms, 512 k-points): from 9 s (bands at 37 k-points) to 40 s (bands at 382 k-points) on 4 vCPUs (Intel Xeon), summing to 64 s.", "r²SCAN single point with band energies (8 atoms, 512 k-points, bands at 1,304 k-points): 4 s on one H100 GPU.", "Together these used 22 vCPU-minutes and 4 s of an H100."]}}